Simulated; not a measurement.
{"stack_from_the_bottom_up": "C54 TiSi2(001) | Rh(111)", "subject": "The electrical resistance and the adhesion of a clean, sharp join of two conductors, as at the floor of a via in a chip's wiring.", "series": ["Sharp joins with C54 TiSi2(001) (what changes is the other conductor, and with it the match of the lattices)", "Sharp joins with Rh(111) (what changes is the other conductor, and with it the match of the lattices)"], "method": {"structure": "Plane-wave PAW r²SCAN in our DFT code, at 0 K, with a smooth cutoff centred on 450 eV and no spin–orbit coupling. The slab has 30 atoms and 19 Å², with vacuum beyond it and a dipole correction. Its crystals share one plane lattice, at which each bulk was relaxed along the normal. Each lead's outer planes keep that bulk's spacing, and the upper ones move as one block. The rest was relaxed with 36 k-points in the plane and 0.2 eV of Gaussian smearing, without spin.", "search": "The learned potentials PET-MAD-XS and PET-MAD proposed forms, in 360 relaxations and short anneals. Those varied each crystal's translation and twin, and the number of each lead's atoms at its face (by whole formula units), which come from or go to its bulk. 2 of 2 independent searches ended within 0.01 J/m² of PET-MAD's lowest. r²SCAN relaxed 3 forms, and the lowest that kept both leads' crystals whole is given. The faces, their terminations and orientation, and the repeat were chosen, and not searched. The interfaces were kept sharp, so mixing and reaction weren't tried.", "resistance": "Landauer transmission at zero bias between two semi-infinite perfect crystals, from plane-wave PAW DFT in our DFT code, in r²SCAN, PBEsol and LAK (the meta-GGA of Lebeda, Aschebrock and Kümmel), all on one structure. The junction's potential comes from a slab of 60 atoms, with about 15 Å or more of each crystal, k-points that span 38 Å or more, a Gaussian smearing of 0.1 eV and no search for lower electronic states. Each crystal's potential comes from a bulk run of its own. The plane waves fade out smoothly around 450 eV in r²SCAN, 360 eV in PBEsol and 570 eV in LAK. The conductance per area, G, is averaged over the electrons' energies at 300 K, with the atoms at rest, and is summed over 290 inequivalent k-points in r²SCAN, on a fixed mesh of 24×24. With G₁ and G₂ the perfect crystals' ballistic conductances, the specific resistance is 1/G − (1/G₁ + 1/G₂)/2, a formula that takes the arriving electrons' directions to be randomised. 1 fΩ m² is 10⁻¹⁵ Ω m².", "adhesion": "The work of adhesion parts two materials. A bare lead is left with a perfect, pure face, for which any atoms come from or go to its bulk. Each half keeps the stack's plane lattice, and was shaken and relaxed by r²SCAN, with no search for reconstructions. The energies are single points with 84 k-points and 0.15 eV of smearing, extrapolated to none, each with a search for lower electronic states, which tries other magnetic orders in r²SCAN only. PBEsol and RPBE use r²SCAN's structures, scaled evenly to their own mean volume of the two leads."}, "checks_and_errors": {"resistance": "This method missed its lab check. On sharp joins of 27 pairs of elemental metals, the main method differed from the resistances measured in cold, mostly sputtered multilayers by a factor of 1.8 on average, with 16 too high, and several off by over threefold. A magnet counted by a quarter of the sum of its two spins' resistances. Without the 4 pairs that mix most in those samples the mean factor was 1.6. Where two pairs' measurements differ by over 75%, it ordered them rightly 83% of the time. Through a layer of h-BN it was many orders of magnitude under the one measurement, whose transferred sheet may not have been in clean contact. We found no usable measurement for a conducting liner, a residue or a compound's join. As a second code, SIESTA with TBtrans repeated 88 of our smaller junctions in PBEsol, on the same structures and by the same formula. Of those, 53 had a liner or residue, and 81 were drawn at random. It gave no result on 2 more. It hadn't finished 2 more. Our DFT code's whole resistance differed from SIESTA's by a median 1.9%, and by at most 17%.", "adhesion": "Works of adhesion missed our lab check, on 12 similar pairs, nearly all with Cu. Clean cells at 0 K differed from the measurements, most of which were made hot, by 99% of their size on average (10 too high).", "our_tests_of_these_stacks": "In 12 stacks, longer leads with refined k-points moved the resistance by under 4%, but by 9% through graphene. In eight, denser k-points moved the work by under 1%. Relaxing 4 Å more of each lead moved the work by up to 3%, and the resistance by up to 4% in six joins and by 5, 9 and 21% through three crystalline films. In 12 joins drawn at random, a search of twice the effort from another seed found a form over 0.01 J/m² lower once, by 0.02 J/m². Another orientation can change both values far more. ", "limits": "A real join is often rough, mixed or contaminated. A small repeat has no widely spaced misfit dislocations, and fixes the crystals' orientation and strain."}, "layers_in_r²SCAN": {"lower TiSi2": {"crystal": "C54", "axes_of_its_indices_A": [4.8, 8.2, 8.5], "surface_cells": 1, "principal_strains_in_the_plane_percent": [-1.0, -1.3], "strain_along_the_normal_percent": 0.3}, "upper Rh": {"crystal": "fcc", "surface_cells": 3, "principal_strains_in_the_plane_percent": [1.3, 1.0], "strain_along_the_normal_percent": -0.6, "least_angle_between_its_closest_rows_and_those_of_the_crystal_below_deg": 0}, "atoms_added_to_the_lower_and_the_upper_lead's_perfect_face": [0, 0]}, "resistance": {"by_method": {"r²SCAN": {"specific_resistance_fOhm_m2": 1.35, "conductance_per_fOhm_m2": 0.4008, "perfect_crystal's_ballistic_conductance_per_fOhm_m2": {"lower TiSi2": 0.548, "upper Rh": 2.19}, "percent_of_channels_reflected": {"lower TiSi2": 26.8, "upper Rh": 81.7}, "percent_that_must_reflect_for_want_of_a_channel_at_the_same_wavevector_of_this_cell": {"lower TiSi2": 0.0, "upper Rh": 75.0}, "change_in_the_resistance_on_every_other_k_point_percent": 1.5}, "PBEsol": {"specific_resistance_fOhm_m2": 1.34, "conductance_per_fOhm_m2": 0.402, "perfect_crystal's_ballistic_conductance_per_fOhm_m2": {"lower TiSi2": 0.545, "upper Rh": 2.17}, "percent_of_channels_reflected": {"lower TiSi2": 26.3, "upper Rh": 81.5}, "percent_that_must_reflect_for_want_of_a_channel_at_the_same_wavevector_of_this_cell": {"lower TiSi2": 0.0, "upper Rh": 75.0}, "change_in_the_resistance_on_every_other_k_point_percent": 2.4}, "LAK": {"specific_resistance_fOhm_m2": 1.37, "conductance_per_fOhm_m2": 0.4002, "perfect_crystal's_ballistic_conductance_per_fOhm_m2": {"lower TiSi2": 0.551, "upper Rh": 2.22}, "percent_of_channels_reflected": {"lower TiSi2": 27.4, "upper Rh": 82.0}, "percent_that_must_reflect_for_want_of_a_channel_at_the_same_wavevector_of_this_cell": {"lower TiSi2": 0.0, "upper Rh": 75.0}, "change_in_the_resistance_on_every_other_k_point_percent": 0.8}}, "range_across_methods_as_percent_of_their_mean": 1.9, "what_it_adds_to_a_via_of_10_by_10_nm_in_r²SCAN_ohm": 13.5, "specific_resistance_if_the_join_scattered_every_electron_at_random_from_r²SCAN's_leads_fOhm_m2": 1.14}, "adhesion": {"lower TiSi2 | upper Rh": {"work_of_adhesion_J_m2": {"r²SCAN": 5.09, "PBEsol": 5.31, "RPBE": 4.32}, "work_functions_of_the_parted_faces_in_r²SCAN_eV": {"lower half": 3.74, "upper half": 5.1}}}, "with_copper_for_comparison": {"Cu(111) | C54 TiSi2(001)": {"specific_resistance_fOhm_m2": {"r²SCAN": 1.87, "PBEsol": 1.87, "LAK": 1.88}, "work_of_adhesion_J_m2": {"r²SCAN": 2.52, "PBEsol": 2.77, "RPBE": 1.93}}, "Cu(111) | Rh(111)": {"specific_resistance_fOhm_m2": {"r²SCAN": 0.422, "PBEsol": 0.427, "LAK": 0.418}, "work_of_adhesion_J_m2": {"r²SCAN": 3.27, "PBEsol": 3.48, "RPBE": 2.46}}}, "bonds_and_charges_in_r²SCAN": {"lower TiSi2 | upper Rh": {"spacing_of_the_two_first_layers_A": 2.0, "their_ranges_of_heights_A": [0.02, 0.27], "pairs_of_the_two_materials": {"Si-Rh": {"shortest_A": 2.33, "within_3.04_A": {"per_nm2": 20.8, "mean_A": 2.38}}, "Ti-Rh": {"shortest_A": 2.52, "within_3.44_A": {"per_nm2": 20.8, "mean_A": 2.75}}}, "atoms_at_the_interface": {"lower TiSi2": {"Si": {"atoms": 2, "mean_bader_charge_e": 0.03, "mean_hirshfeld_moment_muB": 0.0}, "Ti": {"atoms": 1, "mean_bader_charge_e": 1.35, "mean_hirshfeld_moment_muB": 0.01}}, "upper Rh": {"Rh": {"atoms": 3, "mean_bader_charge_e": -0.45, "mean_hirshfeld_moment_muB": -0.01}}}}, "the leads' deeper relaxed planes": {"lower TiSi2": {"Si": {"atoms": 4, "mean_bader_charge_e": -0.62, "mean_hirshfeld_moment_muB": 0.0}, "Ti": {"atoms": 2, "mean_bader_charge_e": 1.24, "mean_hirshfeld_moment_muB": 0.0}}, "upper Rh": {"Rh": {"atoms": 6, "mean_bader_charge_e": -0.01, "mean_hirshfeld_moment_muB": -0.09}}}, "net_bader_charge_e_per_nm2": {"lower TiSi2": 7.3, "upper Rh": -7.3}}, "notes": ["r²SCAN found moments of up to 0.5 μB in the stack and 0.5 μB in the upper half, counting the slab's far faces. The other methods' single points lost them, so those moments may be an artefact of r²SCAN."], "structure": {"about": "The relaxed slab. Its first 6 atoms and its next 6 are perfect crystal, which the lower and the upper lead continue.", "cell_A": [[4.7061, 0.0, 0.0], [2.3424, 4.0818, 0.0], [0.0, 0.0, 33.0]], "atoms_A": [["Si", 2.38, 1.378, 8.637], ["Si", 4.669, 2.704, 8.637], ["Ti", 0.0, 0.0, 8.637], ["Si", 3.497, 0.663, 6.5], ["Si", 3.551, 3.419, 6.5], ["Ti", 1.171, 2.041, 6.5], ["Rh", 7.004, 4.052, 23.694], ["Rh", 4.654, 2.691, 23.694], ["Rh", 2.305, 1.331, 23.694], ["Rh", 5.434, 4.053, 25.874], ["Rh", 3.085, 2.693, 25.874], ["Rh", 5.442, 1.332, 25.874], ["Si", 3.431, 0.704, 15.093], ["Si", 3.596, 3.362, 15.092], ["Ti", 5.869, 2.038, 15.071], ["Si", 5.904, 3.426, 12.927], ["Si", 1.136, 0.651, 12.928], ["Ti", 3.52, 2.038, 12.923], ["Si", 2.304, 2.704, 10.789], ["Si", 4.742, 1.378, 10.79], ["Ti", 2.352, 0.0, 10.793], ["Rh", 0.0, 0.008, 16.91], ["Rh", 4.684, 2.759, 17.176], ["Rh", 2.373, 1.354, 17.178], ["Rh", 5.445, 4.032, 19.383], ["Rh", 3.067, 2.683, 19.364], ["Rh", 5.428, 1.311, 19.348], ["Rh", 3.868, 4.046, 21.539], ["Rh", 6.227, 2.68, 21.548], ["Rh", 3.878, 1.327, 21.546]]}, "run_times": ["r²SCAN relaxation of a bulk crystal, in our DFT code (6 atoms): 24 s on 16 vCPUs (AMD EPYC).", "r²SCAN relaxation of a bulk crystal, in our DFT code (1 atoms): 4 s on 8 vCPUs (AMD EPYC).", "r²SCAN relaxation of the bulk crystals on their common plane lattice, in our DFT code (6 atoms): 58 s on 16 vCPUs (AMD EPYC).", "search for the stack's forms with the learned potentials PET-MAD-XS and PET-MAD, 2 runs (30 atoms): 147 to 161 s each on 16 vCPUs (AMD EPYC).", "r²SCAN relaxation of the stack, in our DFT code, 3 runs (30 atoms): 274 to 355 s each on 16 vCPUs (AMD EPYC).", "r²SCAN single point, in our DFT code, 4 runs (15 to 30 atoms): 108 to 508 s each on 16 vCPUs (AMD EPYC).", "r²SCAN relaxation of one of the parted halves, in our DFT code, 3 runs (15 atoms): 19 to 48 s each on 16 vCPUs (AMD EPYC).", "PBEsol relaxation of a bulk crystal, in our DFT code (6 atoms): 32 s on 16 vCPUs (AMD EPYC).", "PBEsol relaxation of a bulk crystal, in our DFT code (1 atoms): 9 s on 8 vCPUs (AMD EPYC).", "PBEsol single point, in our DFT code, 2 runs (15 atoms): 47 to 73 s each on 16 vCPUs (AMD EPYC).", "RPBE relaxation of a bulk crystal, in our DFT code (6 atoms): 37 s on 16 vCPUs (AMD EPYC).", "RPBE relaxation of a bulk crystal, in our DFT code (1 atoms): 6 s on 8 vCPUs (AMD EPYC).", "RPBE single point, in our DFT code, 2 runs (15 atoms): 50 to 75 s each on 16 vCPUs (AMD EPYC).", "PBEsol single point, in our DFT code (30 atoms): 16 s on one H200.", "RPBE single point, in our DFT code (30 atoms): 20 s on one H200.", "r²SCAN transmission in our DFT code (60 atoms): 451 s on 16 vCPUs (AMD EPYC).", "PBEsol transmission in our DFT code (60 atoms): 322 s on 16 vCPUs (AMD EPYC).", "LAK transmission in our DFT code (60 atoms): 530 s on 16 vCPUs (AMD EPYC)."]}